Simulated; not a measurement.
{"title": "Ligand's removal by a hydrogen atom, on α-cristobalite SiO₂(101) with 4.9 single silanols per nm²: first SiMe₃(NMe₂) binds at O–H and loses NMe₂ as HNMe₂; and in this step an H atom takes the grafted group's Me, as CH₄", "sort": "ligand's removal by a hydrogen atom", "process": "Steps of this sort occur in a plasma's half-cycle of atomic layer deposition. These molecules and this surface are one of many combinations that were calculated for comparison, and need not be a working process.", "equation": "O–SiMe₃* + H → O–SiMe₂* + CH₄", "notation": "A star marks what is bound to the surface. The atoms before a grafted atom count the surface's hydrogens that its ligands have taken, and it may be bonded to more. Me is methyl and NMe₂ is dimethylamido.", "surface": "α-cristobalite SiO₂(101) with 4.9 single silanols per nm², carrying the product of O–H* + SiMe₃(NMe₂) → O–SiMe₃* + HNMe₂. Its Si atom is bonded to one O of the face's own", "molecules": ["SiMe₃(NMe₂), (dimethylamino)trimethylsilane (DMATMS)", "H, hydrogen atom", "CH₄, methane"], "series": [{"series": "on α-cristobalite SiO₂(101) with 4.9 single silanols per nm²: first a precursor of Si binds at O–H and loses NMe₂ as HNMe₂; and in this step an H atom takes the grafted group's Me, as CH₄", "what_changes": "the rest of the precursor", "here": "SiMe₃(NMe₂)"}], "method": {"slab": "The slab was cut from the bulk crystal, with two sheets of tetrahedra. Its lowest layers are held at the bulk's places, and their cut bonds are capped with H. Its top was annealed with the learned potential PET-MAD-S 1.6, and r²SCAN+rVV10 then chose among several forms. The cell has r²SCAN+rVV10's own lattice constants. For this record DFT relaxed all but the 40 held atoms of the slab's 124 (Si₃₃C₃H₂₄O₆₄), in a periodic cell of 12.86 by 12.86 Å at 99° (1.63 nm²) that is 27.5 Å high.", "dft": "Plane-wave PAW DFT in our DFT code, with a cutoff of 540 eV (around which the plane waves fade out), the Γ point alone, Gaussian smearing of 0.01 eV and a dipole correction. Each gas is one molecule in a box, at the same cutoff. Structures were converged on r²SCAN+rVV10's own forces, to 0.03 eV/Å unless a doubt says otherwise, by our optimiser, in which a learned potential only chooses the next point. Each energy is then a single point with a search for lower electronic states, magnetic ones included. The values in HSE06-D3(BJ), rev-vdW-DF2, RPBE and ωB97M-V are such single points on r²SCAN+rVV10's structures, and not those methods' own minima or saddles. RPBE has no dispersion term, so can put a state that dispersion binds, as it does a large adsorbed molecule, far too high.", "search": "Paths were searched with the potential PET-MAD (PET-MAD-S 1.6, learned from r²SCAN without spin), with D3(BJ) added. From 3 choices of reacting atoms it relaxed 214 poses with the bonds half made, tried to climb from 35 of them to saddles, and drove the bonds from 20 other starts, and found 8 paths, repeats included. 2 of the lowest paths were then tried in DFT. The record gives one that runs downhill from the gas if there is one, and otherwise the lowest, preferring those without side reactions. Each saddle has a negative curvature in DFT, and was followed down on both sides. A lower path, or another reaction altogether, may exist. Any barrier between the gas and the path's start wasn't searched for in DFT.", "clusters": "A value “on a cluster” is the slab's in ωB97M-V, plus the named method's less ωB97M-V's on C3H11OSi, which is cut from each structure around the reacting atoms, with H on its 1 cut bonds. A gas is its own cluster. Those runs are our DFT code's, all-electron and scalar-relativistic, with the functionals in x2c-TZVPPall with added diffuse functions, and with no counterpoise correction. CCSD(T) is on restricted Hartree–Fock orbitals, with a frozen core and frozen natural orbitals, in x2c-TZVPPall, and MP2 adds the step to x2c-QZVPPall with diffuse functions, without extrapolating. Whatever the cluster leaves out, such as most of a molecule's binding by dispersion, stays the hybrid's. As a test of the cut, the change from r²SCAN+rVV10 to ωB97M-V in the barrier differs by 0.06 eV between cluster and slab, or 8% of that value.", "zero_point_terms": "They are harmonic, from the vibrations of 15 atoms at and around the reacting bonds, with all the others held. Each is for r²SCAN+rVV10's own states, and needn't suit a method whose value is between others.", "warnings": "The optimiser's points go through the program's interface for dynamics, which can warn of a trajectory's energy whenever the search jumps to an unrelated structure. A real change of electronic state at a given structure shows against its single point, and is then listed as a doubt."}, "known_errors": ["This sort of step hasn't been checked against measurements. Where 17 of our saddles' energies from the gas were set against experiments, mostly for small molecules on silicon and metals, r²SCAN+rVV10 was off by 0.38 eV on average (70% of their mean size), and too low in 16. On the same structures the error was 0.30 eV (55%) in rev-vdW-DF2, 0.28 eV (51%) in RPBE.", "In 97 random steps of this kind, searched with one potential, a second search with twice the tries found a path more than 0.1 eV lower, or one with no barrier, in 16, where barriers averaged 0.9 eV. Three slower ones hadn't ended, and neither search can find a mechanism that wasn't among its routes.", "On our structures, mostly of non-metals, VASP's single points repeated 133 of r²SCAN+rVV10's barriers to 0.008 eV on average (1% of their mean size), and 159 reaction energies to 0.012 eV (1%). A finer k-mesh moved such values by under 0.01 eV on average (under 1%), and by 0.17 eV at most.", "Energies are electronic ones, extrapolated to no smearing, with no zero-point, thermal or entropy terms and no spin–orbit coupling. They hold for this slab and coverage, and the slab's size wasn't varied for this case."], "doubts": ["Some of these results are doubtful; see the notes after them."], "reacting_bonds": {"site_and_mechanism": "at the ligand's C", "bonds_to_form": ["H125–C117"], "bonds_to_break": ["Si112–C117"]}, "outcome": "One saddle was found on the path.", "values": [{"quantity": "barrier", "definition": "The energy of the saddle less that of the path's start.", "eV": {"r²SCAN+rVV10": 0.84, "CCSD(T) on a cluster": 1.26, "HSE06-D3(BJ)": 1.0, "rev-vdW-DF2": 0.69, "RPBE": 0.86, "ωB97M-V": 1.24}, "agreement": "The slab's 4 methods with dispersion span 0.55 eV, or 65% of r²SCAN+rVV10's value.", "zero_point_term_to_add_eV": {"r²SCAN+rVV10": 0.12}}, {"quantity": "saddle's energy from the gas", "definition": "The energy of the saddle less that of the reactants apart. It's negative where the saddle lies below the gas's level.", "eV": {"r²SCAN+rVV10": 0.83, "CCSD(T) on a cluster": 1.25, "HSE06-D3(BJ)": 0.99, "rev-vdW-DF2": 0.67, "RPBE": 0.87, "ωB97M-V": 1.24}, "agreement": "The slab's 4 methods with dispersion agree on the sign, and span 0.57 eV, or 69% of r²SCAN+rVV10's value. RPBE, without dispersion, has the same sign as r²SCAN+rVV10.", "zero_point_term_to_add_eV": {"r²SCAN+rVV10": 0.12}}, {"quantity": "reverse barrier", "definition": "The energy of the saddle less that of the path's end.", "eV": {"r²SCAN+rVV10": 1.65, "CCSD(T) on a cluster": 1.96, "HSE06-D3(BJ)": 1.75, "rev-vdW-DF2": 1.57, "RPBE": 1.73, "ωB97M-V": 1.87}, "agreement": "The slab's 4 methods with dispersion span 0.30 eV, or 18% of r²SCAN+rVV10's value.", "zero_point_term_to_add_eV": {"r²SCAN+rVV10": -0.12}}, {"quantity": "adsorption energy", "definition": "The energy of the path's start less that of the reactants apart. It's negative where the gas binds, before it reacts. Only places near the reacting sites were searched.", "eV": {"r²SCAN+rVV10": -0.02, "CCSD(T) on a cluster": -0.01, "HSE06-D3(BJ)": -0.01, "rev-vdW-DF2": -0.02, "RPBE": 0.01, "ωB97M-V": 0.0}, "agreement": "The slab's 4 methods with dispersion span 0.02 eV.", "zero_point_term_to_add_eV": {"r²SCAN+rVV10": 0.0}}, {"quantity": "reaction energy", "definition": "The energy of the products apart less that of the reactants apart. It's negative where the step releases energy. The surface after was relaxed from this path's end, and may not be in its lowest form.", "eV": {"r²SCAN+rVV10": -0.65, "CCSD(T) on a cluster": -0.48, "HSE06-D3(BJ)": -0.58, "rev-vdW-DF2": -0.75, "RPBE": -0.99, "ωB97M-V": -0.4}, "agreement": "The slab's 4 methods with dispersion agree on the sign, and span 0.35 eV, or 54% of r²SCAN+rVV10's value. RPBE, without dispersion, has the same sign as r²SCAN+rVV10.", "zero_point_term_to_add_eV": {"r²SCAN+rVV10": 0.19}}, {"quantity": "reaction energy before anything leaves", "definition": "The energy of the path's end less that of the reactants apart.", "eV": {"r²SCAN+rVV10": -0.82, "CCSD(T) on a cluster": -0.7, "HSE06-D3(BJ)": -0.76, "rev-vdW-DF2": -0.9, "RPBE": -0.86, "ωB97M-V": -0.63}, "agreement": "The slab's 4 methods with dispersion agree on the sign, and span 0.27 eV, or 33% of r²SCAN+rVV10's value. RPBE, without dispersion, has the same sign as r²SCAN+rVV10.", "zero_point_term_to_add_eV": {"r²SCAN+rVV10": 0.24}}, {"quantity": "desorption energy of what leaves", "definition": "The energy of the products apart less that of the path's end. It includes the surface's relaxation afterwards, and no barrier to it was searched for.", "eV": {"r²SCAN+rVV10": 0.17, "CCSD(T) on a cluster": 0.23, "HSE06-D3(BJ)": 0.18, "rev-vdW-DF2": 0.15, "RPBE": -0.13, "ωB97M-V": 0.22}, "agreement": "The slab's 4 methods with dispersion agree on the sign, and span 0.07 eV, or 41% of r²SCAN+rVV10's value. RPBE, without dispersion, has the opposite sign to r²SCAN+rVV10.", "zero_point_term_to_add_eV": {"r²SCAN+rVV10": -0.05}}], "rate_constants": {"about": "log₁₀ of rates in s⁻¹ over one saddle at one site, by harmonic transition-state theory. Each takes its method's energies, and r²SCAN+rVV10's quantum vibrations of the atoms that the zero-point terms cover, with those under 50 cm⁻¹ raised to that. The spread is that of the methods with dispersion. It isn't the whole error, since tunnelling, other paths, anharmonic motion and the other atoms' entropy are left out. None is given where a barrier is too low for the theory, or from a molecule that the method binds by under 3kT. They haven't been checked against measurements, and aren't rates of growth or etching.", "tables": [{"of": "From the gas over the saddle. It's for a free site and an ideal gas at 1 Torr, and holds while adsorbed molecules mostly desorb again. None is given where they would mostly fill the site.", "rates": [{"celsius": 100, "log10_per_second": {"r²SCAN+rVV10": -7.7, "CCSD(T) on a cluster": -13.5, "HSE06-D3(BJ)": -10.0, "rev-vdW-DF2": -5.7, "RPBE": -8.4, "ωB97M-V": -13.3}, "spread_in_decades": 7.8}, {"celsius": 200, "log10_per_second": {"r²SCAN+rVV10": -5.1, "CCSD(T) on a cluster": -9.6, "HSE06-D3(BJ)": -6.9, "rev-vdW-DF2": -3.5, "RPBE": -5.6, "ωB97M-V": -9.5}, "spread_in_decades": 6.1}, {"celsius": 300, "log10_per_second": {"r²SCAN+rVV10": -3.4, "CCSD(T) on a cluster": -7.2, "HSE06-D3(BJ)": -4.9, "rev-vdW-DF2": -2.1, "RPBE": -3.9, "ωB97M-V": -7.1}, "spread_in_decades": 5.1}, {"celsius": 400, "log10_per_second": {"r²SCAN+rVV10": -2.3, "CCSD(T) on a cluster": -5.4, "HSE06-D3(BJ)": -3.5, "rev-vdW-DF2": -1.1, "RPBE": -2.6, "ωB97M-V": -5.3}, "spread_in_decades": 4.3}]}, {"of": "Backwards from the path's end over the saddle. The molecule can desorb instead, so this doesn't rank gases by how readily they react.", "rates": [{"celsius": 100, "log10_per_second": {"r²SCAN+rVV10": -9.4, "CCSD(T) on a cluster": -13.6, "HSE06-D3(BJ)": -10.8, "rev-vdW-DF2": -8.5, "RPBE": null, "ωB97M-V": -12.4}, "spread_in_decades": 5.1}, {"celsius": 200, "log10_per_second": {"r²SCAN+rVV10": null, "CCSD(T) on a cluster": -8.5, "HSE06-D3(BJ)": -6.2, "rev-vdW-DF2": null, "RPBE": null, "ωB97M-V": -7.5}}, {"celsius": 300, "log10_per_second": {"r²SCAN+rVV10": null, "CCSD(T) on a cluster": -5.1, "HSE06-D3(BJ)": null, "rev-vdW-DF2": null, "RPBE": null, "ωB97M-V": -4.3}}, {"celsius": 400, "log10_per_second": {"r²SCAN+rVV10": null, "CCSD(T) on a cluster": -2.7, "HSE06-D3(BJ)": null, "rev-vdW-DF2": null, "RPBE": null, "ωB97M-V": null}}]}]}, "notes": ["Where two minima follow each other on the path, the saddle between them wasn't located. They can differ in conformation or in bonding."], "states": {"about": "All of these are r²SCAN+rVV10's, unless a key names another method. An atom's number is its place in the cell, and a bonded neighbour is any atom within about 1.3 times the sum of the covalent radii, which at a saddle can be a mere contact. Energies count from the surface before the step, with any arriving gas far away. An imaginary wavenumber is from DFT's curvature along a direction that the optimiser's model gave, so its size is a lower limit. Atoms' moments are Hirshfeld's. A slab's gap and edges are those of the whole thin slab at its k-points, surface states and underside included, so they aren't the material's own. Where a molecule has no bound empty level, its LUMO is a state of its box. The dipole is the whole cell's, and is positive where its positive end is on top.", "in_order": [{"state": "the surface before the step", "is": "a minimum", "lengths_Å": {"Si112–C117": 1.86}, "bonded_neighbours_Å": {"Si112": "O98 1.67, C121 1.86, C117 1.86, C113 1.86", "C117": "H118 1.09, H119 1.09, H120 1.09, Si112 1.86"}, "bader_charges_e": {"Si112": 3.05, "C117": -0.76}, "gap_eV": {"r²SCAN+rVV10": 5.97, "HSE06-D3(BJ)": 6.82}, "band_edges_from_the_vacuum_eV": {"r²SCAN+rVV10": {"highest_filled": -7.32, "lowest_empty": -1.35}, "HSE06-D3(BJ)": {"highest_filled": -7.99, "lowest_empty": -1.17}}, "dipole_e_Å": 0.13}, {"state": "the arriving gas", "is": "an atom of H", "bonded_neighbours_Å": {"H125": "none"}, "bader_charges_e": {"H125": 0.0}, "moments_muB": {"molecule": 1.0, "H125": 1.0}}, {"state": "the path's start", "is": "a minimum", "energy_eV": -0.02, "lengths_Å": {"H125–C117": 3.65, "Si112–C117": 1.86}, "bonded_neighbours_Å": {"Si112": "O98 1.67, C117 1.86, C121 1.86, C113 1.86", "C117": "H118 1.09, H119 1.09, H120 1.09, Si112 1.86", "H125": "none"}, "bader_charges_e": {"Si112": 3.05, "C117": -0.76, "H125": 0.0}, "moments_muB": {"cell": 1.0, "H125": 0.98}, "gap_eV": {"r²SCAN+rVV10": 5.24, "HSE06-D3(BJ)": 6.8}, "dipole_e_Å": 0.12}, {"state": "intermediate 1", "is": "a minimum", "energy_eV": -0.01, "lengths_Å": {"H125–C117": 3.42, "Si112–C117": 1.87}}, {"state": "the saddle", "is": "a saddle", "energy_eV": 0.83, "lengths_Å": {"H125–C117": 1.41, "Si112–C117": 2.21}, "angles_deg": {"Si112–C117–H125": 171}, "imaginary_wavenumber_per_cm": 891, "bonded_neighbours_Å": {"Si112": "O98 1.65, C113 1.85, C121 1.86, C117 2.21", "C117": "H118 1.08, H119 1.08, H120 1.09, Si112 2.21", "H125": "none"}, "bader_charges_e": {"Si112": 2.66, "C117": -0.36, "H125": -0.13}, "moments_muB": {"cell": 1.0, "H125": 0.29, "Si112": 0.26}, "gap_eV": {"r²SCAN+rVV10": 1.79, "HSE06-D3(BJ)": 2.14}, "dipole_e_Å": 0.23}, {"state": "the path's end", "is": "a minimum", "energy_eV": -0.82, "lengths_Å": {"H125–C117": 1.09, "Si112–C117": 5.1}, "bonded_neighbours_Å": {"Si112": "O98 1.66, C113 1.86, C121 1.87", "C117": "H119 1.09, H125 1.09, H118 1.09, H120 1.09", "H125": "C117 1.09"}, "bader_charges_e": {"Si112": 2.27, "C117": -0.02, "H125": 0.02}, "moments_muB": {"cell": 1.0, "Si112": 0.69}, "gap_eV": {"r²SCAN+rVV10": 2.42, "HSE06-D3(BJ)": 2.89}, "dipole_e_Å": 0.17}, {"state": "the surface after the step", "is": "a minimum", "bonded_neighbours_Å": {"Si112": "O98 1.64, C113 1.86, C121 1.86"}, "bader_charges_e": {"Si112": 2.3}, "moments_muB": {"cell": 1.0, "Si112": 0.6}, "gap_eV": {"r²SCAN+rVV10": 2.33, "HSE06-D3(BJ)": 2.8}, "band_edges_from_the_vacuum_eV": {"r²SCAN+rVV10": {"highest_filled": -4.98, "lowest_empty": -2.65}, "HSE06-D3(BJ)": {"highest_filled": -5.38, "lowest_empty": -2.58}}, "dipole_e_Å": 0.23}, {"state": "the leaving gas", "is": "a molecule of CH₄", "lengths_Å": {"H125–C117": 1.09}, "bonded_neighbours_Å": {"C117": "H118 1.09, H125 1.09, H120 1.09, H119 1.09", "H125": "C117 1.09"}, "bader_charges_e": {"C117": 0.02, "H125": -0.01}, "homo_lumo_gap_eV": {"r²SCAN+rVV10": 9.74, "HSE06-D3(BJ)": 10.18}}]}, "structures": {"about": "Positions in Å of the reacting groups and the atoms that hold them, with the vacuum along +z. The slab is periodic in its plane, so two bonded atoms may be printed a cell apart. The minima and saddles are r²SCAN+rVV10's.", "the path's start": "O98 1.27 11.30 13.82; Si112 1.03 10.88 15.41; C113 1.95 12.14 16.42; C117 -0.80 10.95 15.74; H118 -1.02 10.75 16.79; H119 -1.34 10.22 15.14; H120 -1.20 11.94 15.50; C121 1.71 9.17 15.69; H125 -3.45 11.58 18.17", "the saddle": "O98 1.33 11.24 13.83; Si112 1.06 11.00 15.43; C113 2.26 12.05 16.38; C117 -0.92 11.97 15.62; H118 -0.87 12.02 16.70; H119 -1.43 11.14 15.15; H120 -0.43 12.72 15.01; C121 1.14 9.18 15.80; H125 -2.10 12.73 15.60", "the path's end": "O98 1.28 11.28 13.81; Si112 1.04 10.99 15.42; C113 2.20 12.09 16.37; C117 -3.98 11.89 15.34; H118 -4.23 12.75 15.96; H119 -4.35 10.99 15.82; H120 -2.89 11.79 15.23; C121 1.34 9.18 15.76; H125 -4.45 11.99 14.36"}, "notes_on_the_results": {"doubts": ["Another proposed path, which might be lower, came to nothing in DFT. It reacted in another way first."]}, "run_times": ["search for the lowest product with the learned potential PET-MAD and D3(BJ), 2 runs (125 to 134 atoms): 604 to 628 s each on 16 vCPUs (AMD EPYC).", "first guesses at the step's saddles with the learned potential PET-MAD and D3(BJ) (134 atoms): 273 s on 16 vCPUs (Intel Xeon).", "relaxations with a learned potential, and not DFT (124 atoms): 37 s on one shared H100.", "checks of the proposed structures with the learned potential PET-MAD and D3(BJ) (134 atoms): 56 s on 8 vCPUs (AMD EPYC).", "r²SCAN+rVV10 relaxation in our DFT code, with the learned potential PET-MAD choosing the steps, 12 runs (112 to 125 atoms): 32 to 794 s each on 16 vCPUs (AMD EPYC, Intel Xeon).", "r²SCAN+rVV10 single point in our DFT code, with a search for lower electronic states, 16 runs (112 to 125 atoms): 43 to 224 s each on 16 vCPUs (AMD EPYC, Intel Xeon).", "r²SCAN+rVV10 relaxation of a molecule in our DFT code, with the learned potential PET-MAD choosing the steps, 4 runs (1 to 22 atoms): 20 to 37 s each on 8 vCPUs (AMD EPYC).", "r²SCAN+rVV10 single point of a molecule in our DFT code, with a search for lower electronic states, 4 runs (1 to 22 atoms): 25 to 52 s each on 8 vCPUs (AMD EPYC).", "search for the step's paths with the learned potential PET-MAD and D3(BJ) (125 atoms): 5,857 s on 16 vCPUs (AMD EPYC).", "r²SCAN+rVV10 search for saddles and their ends in our DFT code, with the learned potential PET-MAD choosing the steps (125 atoms): 12,481 s on 16 vCPUs (AMD EPYC).", "rev-vdW-DF2 single point of a molecule in our DFT code, with a search for lower electronic states, 2 runs (1 to 5 atoms): 17 to 21 s each on 8 vCPUs (AMD EPYC, Intel Xeon).", "RPBE single point of a molecule in our DFT code, with a search for lower electronic states, 2 runs (1 to 5 atoms): 10 to 12 s each on 8 vCPUs (AMD EPYC, Intel Xeon).", "HSE06-D3(BJ) single point of a molecule in our DFT code, with a search for lower electronic states, 2 runs (1 to 5 atoms): 9 to 20 s each on 8 vCPUs (AMD EPYC, Intel Xeon).", "ωB97M-V single point of a molecule in our DFT code, with a search for lower electronic states, 2 runs (1 to 5 atoms): 31 to 54 s each on 8 vCPUs (AMD EPYC).", "rev-vdW-DF2 single point in our DFT code, with a search for lower electronic states (124 atoms): 71 s on 16 vCPUs (AMD EPYC).", "RPBE single point in our DFT code, with a search for lower electronic states (124 atoms): 34 s on 16 vCPUs (AMD EPYC).", "HSE06-D3(BJ) single point in our DFT code, with a search for lower electronic states (124 atoms): 19 s on one H200.", "ωB97M-V single point in our DFT code, with a search for lower electronic states (124 atoms): 26 s on one H200.", "rev-vdW-DF2 single points on 4 structures in our DFT code, with a search for lower electronic states (125 atoms): 320 s on 16 vCPUs (AMD EPYC).", "RPBE single points on 4 structures in our DFT code, with a search for lower electronic states (125 atoms): 194 s on 16 vCPUs (AMD EPYC).", "HSE06-D3(BJ) single points on 4 structures in our DFT code, with a search for lower electronic states (125 atoms): 47 s on one H200.", "ωB97M-V single points on 4 structures in our DFT code, with a search for lower electronic states (125 atoms): 101 s on one H200.", "r²SCAN+rVV10 force constants by finite differences in our DFT code, 5 runs (120 to 125 atoms): 893 to 3,518 s each on 16 vCPUs (AMD EPYC).", "r²SCAN+rVV10 force constants by finite differences in our DFT code, 2 runs (1 to 5 atoms): 34 to 108 s each on 8 vCPUs (AMD EPYC, Intel Xeon).", "single points of a molecule or a capped cluster in HSE06-D3(BJ), ωB97M-V, r²SCAN+rVV10, in a triple-zeta basis, in our DFT code, 7 runs (1 to 16 atoms): 3 to 29 s each on 8 vCPUs (AMD EPYC, Intel Xeon).", "CCSD(T) of a molecule or a capped cluster in a triple-zeta basis, with MP2 in a quadruple-zeta one, in our DFT code, 7 runs (1 to 16 atoms): 2 to 459 s each on 8 vCPUs (AMD EPYC, Intel Xeon)."]}